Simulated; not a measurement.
{"step": "MoOF2* → MoF2* + O*", "face": "Mo(111)", "about": "Part of a network of reactions for the thermal atomic layer deposition of Mo on itself. The slab was cut from the crystal at rev-vdW-DF2's lattice (a = 3.149 Å), and is 9.7 Å thick, with its lowest 50% of atoms held. In rev-vdW-DF2 its surface energy is 8% above that of the lowest face that was tried, (110). In rev-vdW-DF2's tests of this slab with Cl, CO and an adatom, a finer k-mesh than the energies' moved an energy of adsorption by up to 0.03 eV (1.5%), a wider cell (where the site was the same) by 0.010 eV (0.6%), and more held layers by 0.06 eV (3.7%), where the percentages are of those energies' mean size.", "method": "Plane-wave PAW DFT in our DFT code. rev-vdW-DF2 made the structures and vibrations, from starts that learned potentials proposed, and r²SCAN+rVV10, optB88-vdW and RPBE are single points on those structures. optB88-vdW is close kin to rev-vdW-DF2, so their agreement shows little, and RPBE has no dispersion, so it binds large fragments too weakly. A star marks what is adsorbed. Each fragment is alone in its cell on a clean face, where a film that grows is crowded and rough. Energies are electronic, with no zero-point energy unless they say so. The slab is Mo84, with its lowest 42 atoms held, in a cell of 1.20 nm² by 25 Å, with a dipole correction. Its k-mesh is 2×2 shifted for structures and 3×3 shifted for energies, which are extrapolated from a Gaussian smearing of 0.2 eV. Each energy had a search for lower electronic states. rev-vdW-DF2's also tested for a magnet, and the other methods have spin only where it found one. Wavenumbers are with the slab held still, so by the reduced mass the stretch of a bond to one of its atoms is too low, by up to about half where that atom is much the lighter. Reactants and products are each at their lowest found, and apart, from runs that aren't among those timed here. Atoms count as bonded within 1.22 times the sum of their covalent radii plus 0.1 Å, and hollows of different stacking aren't told apart.", "search": "The learned potential PET-MAD began 18 scans and 40 guesses with the bonds half made, and refined the lowest, which it also tried at 24 other places. Another learned potential climbed from 32 copies of the lowest tops. DFT tried 3 of the lowest paths, and a lower one may exist. Moves between sites and conformers are taken to be faster than the step. One calculator jumped between all these structures, which is the likely cause of any warning on its trajectory's energy.", "known_errors": ["Against 15 barriers of small molecules on Ru, Rh, Ir and NiAl, derived from measurements (three are those of functionals that match molecular beams, one of them RPBE), the mean absolute error was 0.41 eV (46% of the mean size) in rev-vdW-DF2, 0.50 (55%) in r²SCAN+rVV10, 0.35 (39%) in optB88-vdW and 0.16 (18%) in RPBE. On average rev-vdW-DF2 put the 7 from the gas 0.56 eV (77%) too low, the 5 splittings on the surface 0.29 eV (31%) too low and the 3 recombinations 0.28 eV (22%) too high. In rev-vdW-DF2, 29 differences between them of over 0.2 eV (0.87 on average) were 58% off, and 86% had the right sign. So rev-vdW-DF2 missed our pass mark (0.2 eV and 25%, with differences under 50% off and 85% right in sign). RPBE met it. Trends between faces are barely tested. No measured case had a halogen, a precursor or a large ligand, or was on Mo or a silicide.", "In all 26 whole reactions that were checked against tabulated enthalpies (of metal halides, carbonyls and RuO₄), all four methods put the way from the gaseous precursor to the film too far uphill, by a mean 1.6 to 1.9 eV a molecule (47% to 57% of the mean size). Their spread doesn't show this error, and how it's shared among the steps is unknown.", "A random 162 steps were searched again on PET-MAD alone, about three times as hard and from another seed. In rev-vdW-DF2 its top was over 0.1 eV lower (about 14% of a typical barrier) in 24, and that much higher in 11. Only 10 of the lower ones were converged saddles that lead to the products, and those were at most 0.5 eV lower.", "As a test of the program alone, VASP made r²SCAN+rVV10 single points on the same structures for 1099 steps of smaller fragments without spin. Its barriers differed from our DFT code's by a mean 0.004 eV (0.6% of their mean size), and by at most 0.03."], "outcome": "The top is a saddle that was converged on DFT's forces, with a negative curvature along its mode. DFT relaxations from its two sides gave the structures before and after it. Those could stop at 0.05 eV/Å, so either may be a shelf and no true minimum.", "top_above_the_reactants_eV": {"rev-vdW-DF2": 0.78, "r²SCAN+rVV10": 0.92, "optB88-vdW": 0.74, "RPBE": 0.46, "range": "0.46 eV, 63% of their mean size (0.18 eV without RPBE)"}, "reaction_energy_eV": {"rev-vdW-DF2": 0.13, "r²SCAN+rVV10": 0.18, "optB88-vdW": 0.15, "RPBE": 0.2, "range": "0.07 eV, 42% of their mean size (0.05 eV without RPBE)", "signs": "agree"}, "rates": {"about": "By transition-state theory, at kT/h over the highest in free energy of the top and the two sides, with no tunnelling, diffusion or count of equivalent paths. Where two fragments meet, a constant is per site, and is to be multiplied by both coverages. The adsorbate's atoms vibrate harmonically on a rigid slab, with imaginary modes and those under 50 cm⁻¹ raised to that, which understates the entropy of what is loosely bound.", "°C": [200, 300, 400], "forward": {"rev-vdW-DF2_zero_point_change_to_the_top_eV": -0.02, "rev-vdW-DF2_prefactor_over_the_top_at_300_°C_per_s": "1.5e+13", "log10_rate_constant_per_s": {"rev-vdW-DF2": [5.0, 6.5, 7.5], "r²SCAN+rVV10": [3.6, 5.3, 6.5], "optB88-vdW": [5.5, 6.9, 7.8], "RPBE": [8.4, 9.3, 9.9], "range": [4.8, 4.0, 3.4], "range_without_RPBE": [1.9, 1.6, 1.3]}}, "backward": {"rev-vdW-DF2_zero_point_change_to_the_top_eV": -0.01, "rev-vdW-DF2_prefactor_over_the_top_at_300_°C_per_s": "9.1e+12", "log10_rate_constant_per_s": {"rev-vdW-DF2": [6.1, 7.3, 8.1], "r²SCAN+rVV10": [5.1, 6.5, 7.5], "optB88-vdW": [6.7, 7.8, 8.6], "RPBE": [10.2, 10.7, 11.0], "range": [5.1, 4.2, 3.5], "range_without_RPBE": [1.6, 1.3, 1.1]}}}, "in_rev-vdW-DF2": {"apart": {"MoOF2*": "Mo to 7 Mo; F to 1 Mo (×2); O to 2 Mo", "MoF2*": "Mo to 7 Mo; F to 1 Mo (×2)", "O*": "O to 4 Mo"}, "along_the_path": {"before": {"eV_against_the_top_on_the_structures_mesh": -0.5, "parting_Mo1–O4_Å": 2.0, "bonded": "Mo to 7 Mo; F to 1 Mo (×2); O to 1 Mo"}, "top": {"eV_against_the_top_on_the_structures_mesh": 0.0, "parting_Mo1–O4_Å": 3.55, "bonded": "Mo to 7 Mo; F to 1 Mo (×2); O to 1 Mo"}, "after": {"eV_against_the_top_on_the_structures_mesh": -0.74, "parting_Mo1–O4_Å": 4.22, "bonded": "Mo to 7 Mo; F to 1 Mo (×2); O to 2 Mo"}}, "at_the_top": {"bonds_to_the_slab_Å": {"Mo1–Mo(s)": [2.47, 2.65, 2.67, 2.67, 3.01, 3.06, 3.07], "F2–Mo(s)": [2.08], "F3–Mo(s)": [2.08], "O4–Mo(s)": [1.73]}, "own_bonds_Å": {"Mo1–F2": 2.14, "Mo1–F3": 2.14}, "bader_charge_e": -1.7, "bader_charges_e": {"Mo1": 0.53, "F2": -0.69, "F3": -0.69, "O4": -0.86}, "work_function_eV": {"clean": 4.27, "with_it": 5.0}, "d_band_centre_of_the_bonded_atoms_when_clean_eV": -0.17, "largest_move_of_a_slab_atom_Å": 0.34, "wavenumbers_cm-1": "88i 109 110 129 140 149 201 240 247 427 448 813", "structure_Å": "Mo1 0.00 0.00 0.91; F2 -0.61 1.68 2.09; F3 -1.19 -1.33 2.10; O4 3.36 -0.64 1.85; Mo(s) 0.05 -0.01 -1.56; Mo(s) 0.87 -2.46 -0.69; Mo(s) 1.73 1.95 -0.70; Mo(s) -2.49 0.48 -0.71; Mo(s) 2.54 -0.49 0.34; Mo(s) -1.65 -1.96 0.17; Mo(s) -0.80 2.43 0.17"}}, "run_times": ["a search for a fragment's poses with the learned potential PET-MAD (88 atoms): 403 s on 16 vCPUs (AMD EPYC).", "a search for a step's saddles with the learned potential PET-MAD (88 atoms): 576 s on 16 vCPUs (AMD EPYC).", "rev-vdW-DF2 search for a saddle and its ends in our DFT code, with the learned potential PET-MAD choosing the steps, 2 runs (88 atoms): 726 to 794 s each on 16 vCPUs (AMD EPYC).", "rev-vdW-DF2 relaxation of a slab in our DFT code (84 atoms): 71 s on 16 vCPUs (Intel Xeon).", "rev-vdW-DF2 single point on a slab in our DFT code, with a search for lower electronic states, 3 runs (84 to 88 atoms): 55 to 929 s each on 16 vCPUs (AMD EPYC, Intel Xeon).", "r²SCAN+rVV10 single point on a slab in our DFT code, with a search for lower electronic states, 2 runs (84 to 88 atoms): 183 to 1,797 s each on 16 vCPUs (AMD EPYC, Intel Xeon).", "optB88-vdW single point on a slab in our DFT code, with a search for lower electronic states, 2 runs (84 to 88 atoms): 81 to 100 s each on 16 vCPUs (AMD EPYC, Intel Xeon).", "RPBE single point on a slab in our DFT code, with a search for lower electronic states, 2 runs (84 to 88 atoms): 67 to 168 s each on 16 vCPUs (AMD EPYC, Intel Xeon).", "searches for saddles and their ends with a learned potential, and not DFT (88 atoms): 37 s on one shared H100.", "rev-vdW-DF2 force constants of an adsorbate by finite differences in our DFT code (88 atoms): 373 s on 16 vCPUs (AMD EPYC)."]}